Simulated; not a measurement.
{"formula": "HfVBr6", "space_group": "P-31m", "property": "refractive index and optical absorption", "method": {"name": "r²SCAN+U+rVV10 by independent particles, moved to HSE06's gap, without excitons, local fields, phonons or spin–orbit coupling", "program": "dft", "known_error": "We have no test on magnets, and in our tests on 54 other crystals with direct gaps over 1.2 eV, it missed the refractive index measured below the gap by 3% on average."}, "notes": ["In a magnet one shift for all transitions is crude, and those within an ion's own shell, which colour many such crystals, are missing. Local fields would lower the index and the absorption most for light polarised perpendicular to its chains.", "The onsets share the error of HSE06's gap. In our tests on 44 magnetic insulators of 3d metals, HSE06 missed the measured gap, mostly an edge of absorption, by 0.7 eV on average, and was usually too wide.", "The remaining notes are on the crystal's structure and ground state.", "In our tests on five chlorides and bromides, the gap in r²SCAN with a U was up to 1.5 eV too narrow.", "r²SCAN+U+rVV10 can choose the wrong magnetic order, or give one to a crystal that really has none."], "structure": {"cell": {"a": 6.594, "c": 6.38}, "sites": [["Hf", "1a", 0, 0, 0], ["V", "1b", 0, 0, 0.5], ["Br", "6k", 0.3157, 0, 0.2478]], "relaxed_in": "r²SCAN+U+rVV10 (U = 1 eV on V)", "starting_structure": "a calculated one, made by putting other elements into a structure from the Materials Project or the Crystallography Open Database and relaxing it with the learned potential PET-OMat"}, "values": {"refractive_index_at_long_wavelengths": 2.03, "electronic_permittivity": 4.12, "refractive_index_at_589_nm": 2.13, "refractive_index_at_589_nm_by_polarisation": {"across c": 2.02, "along c": 2.33}, "birefringence_at_long_wavelengths": 0.201, "birefringence_at_589_nm": 0.305, "abbe_number": 11, "onset_of_direct_absorption_at_1_per_μm_eV": 2.91, "onset_above_band_gap_eV": 0.07, "onset_of_direct_absorption_at_10_per_μm_eV": 3.07, "direct_absorption_at_589_nm_per_μm": 0, "efficiency_of_an_ideal_solar_cell_0.5_μm_thick_by_direct_absorption_percent": 5.4}, "ground_state": {"method": "r²SCAN+U+rVV10", "program": "dft", "energy_above_hull_meV_per_atom": 14, "magnetic_order": "antiferromagnetic"}, "notes_on_the_results": {"notes": ["Every transition is moved up by 0.78 eV, which makes the least direct gap 2.89 eV, as in HSE06. The band gap in HSE06 is 2.85 eV, and without phonons nothing is absorbed between the two.", "The transition across r²SCAN+U+rVV10's least direct gap is weak: its Kane energy 2|p|²/m is 0.02 eV, as a mean over polarisations (0.04 across c and 0.00 along c). The first transition at that point whose mean Kane energy is 1 eV or more lies 2.05 eV higher.", "The polarisations' onsets lie close together: their spread, from where one reaches 1 per μm to where all do, is 0.02 eV.", "Up to 10 eV, the mean ε₂, smoothed by 0.1 eV, has 6 peaks, of which the lowest in energy and the most prominent are 2.6 at 3.2 eV, 3.9 at 6.0 eV, 4.6 at 7.5 eV and 4.6 at 8.9 eV.", "Sunlight (AM1.5G) offers 2.7 mA/cm² above the band gap of 2.85 eV, of which a film 500 nm thick on a mirror, with no reflection at its front, absorbs 2.3. With only the radiative loss of a perfect absorber with that gap, a film's efficiency would be 5.4%."]}, "run_times": {"this_property": ["HSE06 single point with band energies (16 atoms, 32 k-points, bands at 4 k-points, spin-polarised): 66 s on 16 vCPUs (AMD EPYC).", "r²SCAN+U+rVV10 single point with independent-particle optics (16 atoms, 96 k-points, 186 bands, k·p interpolation between the k-points, spin-polarised): 79 s on 16 vCPUs (AMD EPYC).", "r²SCAN+U+rVV10 single point with independent-particle optics (16 atoms, 96 k-points, 1 k-point for the optics, 51 empty bands, spin-polarised): 25 s on 16 vCPUs (AMD EPYC).", "Together these used 45 vCPU-minutes."]}}